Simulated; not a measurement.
{"material": "Ta(110) on Hf-ended SrHfO₃(101) (orthorhombic perovskite structure)", "family": "metal films on oxides and halides", "design": {"metal": "Ta(110)", "substrate": "SrHfO3(101):Hf"}, "interface": "Ta(110) on Hf-ended SrHfO₃(101) (orthorhombic perovskite structure)", "metal_structure": "bcc", "model": "A clean film on a clean face, at 0 K. It is strained to a common cell with at least six of its atoms to a layer, and never to a smaller one or a multiple of that, even where the two lattices match, so it usually meets the face at many different sites. The work of adhesion is the work to part them, or twice the metal's surface energy if that is less. The contact angle follows from it by the Young–Dupré equation.", "method": "r²SCAN+rVV10 with PAW at 450 eV, in the DFT code. The learned potential PET-MAD searched for the face's reconstruction and the film's placing, and DFT relaxed the lowest that it found, with the ceramic's lower half held and the film's outer layers rigid. There is no dipole correction. Each material's crystal and surface energy, and an insulator's band edges, were calculated once beforehand, and aren't among this design's timed runs.", "check_against_measurements": {"summary": "The work of adhesion was compared with published wetting, mostly read at second hand (Harding 1970, Ogino 1973, Li 1992, Gladkikh 2015, and others). Nearly all is of liquid drops, whose works were divided by 0.78, the median ratio of the liquids' measured tensions to the calculated surface energies. On 46 pairs, changes were 0.73 J/m² off, against 0.84 for predicting none, but changes of substrate alone were no better than predicting none, and Fe, Co and Ni on silica came out about 1 J/m² too low. So the least change is supported only for a change of metal. A single contact angle, fitted to all pairs, does better, at 0.60. Pairs that reacted in the laboratory were left out, though some are allowed here, such as Ti on MgO. The angle was not scored, and the height and the barrier are unchecked. Three pairs that were found later, on Y₂O₃ and BaTiO₃, were missed by 0.4 to 0.6 J/m², and leave those figures nearly as they are. Only 16 of the listed crystals were compared, so the rest are unchecked, as are films of Sb, Bi and compounds.", "properties": {"work of adhesion": {"bar": "missed, with an error in a change of 0.73 J/m² where at most 0.45 was allowed, and 73% of signs right where 80% were needed", "least_change_taken_as_resolved": "0.8 J/m²"}}, "failed": {"a work of adhesion's change between two substrates": "an error in a change of 0.68 J/m², against a bar of 0.45 and 0.60 for predicting no change"}}, "warnings": ["This face's ending names its highest atoms, or an ionic crystal's highest cation, which needn't make up its whole outer plane."], "work_of_adhesion_J_per_m2": 1.99, "work_to_part_J_per_m2": 1.99, "work_to_part_before_sides_relax_J_per_m2": 3.6, "work_to_part_by_PET_MAD_J_per_m2": 1.52, "given_back_as_sides_relax_J_per_m2": {"film": 0.7, "ceramic": 0.9}, "contact_angle_degrees": 108, "metal_surface_energy_J_per_m2": 2.86, "ceramic_surface_energy_mean_of_both_faces_J_per_m2": 1.5, "first_layer_above_highest_ceramic_atom_angstrom": 2.24, "first_layer_to_nearest_ceramic_atom": {"Ta–O": {"least_angstrom": 2.02, "mean_angstrom": 2.73, "film_atoms": 9, "film_atoms_near_the_least": 5, "near_means_within_angstrom": 0.35}, "Ta–Hf": {"least_angstrom": 2.9, "mean_angstrom": 3.14, "film_atoms": 9, "film_atoms_near_the_least": 8, "near_means_within_angstrom": 0.35}, "Ta–Sr": {"least_angstrom": 4.35, "mean_angstrom": 4.88, "film_atoms": 9, "film_atoms_near_the_least": 5, "near_means_within_angstrom": 0.35}}, "in_the_top_angstrom_of_a_cell_of_the_bare_face": "8 O and 4 Hf", "area_angstrom2": 66.4, "film_principal_strains": [0.0083, -0.0473], "angle_as_laid_between_film_shortest_in_plane_bond_and_face_shortest_repeat_degrees": 0.0, "k_mesh": [3, 3, 1], "electron_barrier_with_HSE06_edges_eV": 1.91, "ceramic_HSE06_gap_on_its_mesh_eV": 5.88, "barrier_range_over_the_middle_atoms_eV": 0.31, "barrier_definition": "The bulk's HSE06 conduction edge, lined up on the electrostatic potential at the slab's middle atoms, less the slab's r²SCAN+rVV10 Fermi level. The range is the span of those atoms' line-ups. That span is between single sites of a thin, relaxed slab, and isn't the mean's error. In 173 test designs the innermost atoms alone moved the mean by at most about 0.25 eV.", "bulk_HSE06_and_r2SCAN_edges_seconds_on_16_CPUs": 79, "crystals": ["SrHfO₃ is indexed in Pnma, with a = 5.781 Å, b = 8.139 Å, c = 5.754 Å, as DFT relaxed it. It started from the Materials Project's entry mp-3378, which PET-MAD relaxed first."], "structure_relaxed_by_PET_MAD": {"cell_angstrom": [[0.0, -8.139, 0.0], [8.156, 0.0, 0.0], [0.0, 0.0, 30.985]], "elements": ["O", "O", "O", "O", "Hf", "Hf", "Hf", "Hf", "O", "O", "O", "O", "Sr", "Sr", "O", "O", "O", "O", "Sr", "Sr", "O", "O", "O", "O", "Hf", "Hf", "Hf", "Hf", "O", "O", "O", "O", "Sr", "Sr", "O", "O", "O", "O", "Sr", "Sr", "O", "O", "O", "O", "Hf", "Hf", "Hf", "Hf", "O", "O", "O", "O", "Sr", "Sr", "O", "O", "O", "O", "Sr", "Sr", "Ta", "Ta", "Ta", "Ta", "Ta", "Ta", "Ta", "Ta", "Ta", "Ta", "Ta", "Ta", "Ta", "Ta", "Ta", "Ta", "Ta", "Ta", "Ta", "Ta", "Ta", "Ta", "Ta", "Ta", "Ta", "Ta", "Ta", "Ta", "Ta", "Ta", "Ta", "Ta", "Ta", "Ta", "Ta", "Ta"], "positions_angstrom": [[2.436, -1.926, 16.034], [4.021, -4.488, 16.093], [4.174, -7.574, 15.967], [6.745, -6.229, 16.029], [1.97, 0.119, 15.629], [6.248, -8.216, 15.619], [6.208, -4.127, 15.904], [1.941, -4.076, 15.654], [5.652, -2.038, 15.917], [0.046, -0.305, 15.131], [-0.024, -3.771, 15.305], [1.819, -6.05, 15.117], [4.03, -6.081, 13.799], [-0.16, -6.078, 13.677], [2.353, -3.686, 13.691], [2.449, -0.286, 13.676], [5.801, -7.918, 13.679], [5.849, -4.318, 13.808], [0.223, -2.067, 13.458], [4.214, -2.057, 13.66], [6.337, -2.038, 12.022], [0.044, -4.299, 11.902], [0.047, -7.896, 11.898], [2.391, -6.09, 11.868], [6.154, -0.023, 11.599], [2.104, 0.011, 11.613], [2.096, -4.068, 11.602], [6.152, -4.05, 11.637], [1.789, -2.027, 11.389], [4.129, -0.251, 11.329], [4.128, -3.801, 11.404], [5.984, -6.098, 11.386], [8.139, -6.105, 9.743], [4.013, -6.105, 9.701], [6.409, -3.755, 9.592], [6.409, -0.316, 9.592], [1.866, -7.838, 9.585], [1.866, -4.372, 9.586], [4.247, -2.035, 9.549], [0.141, -2.035, 9.475], [2.399, -2.035, 7.832], [4.136, -4.447, 7.738], [4.136, -7.763, 7.739], [6.572, -6.105, 7.79], [2.1, -8.119, 7.498], [2.1, -4.092, 7.498], [6.171, -0.013, 7.513], [6.171, -4.058, 7.513], [5.749, -2.035, 7.35], [0.062, -0.373, 7.348], [0.062, -3.698, 7.348], [1.788, -6.105, 7.154], [4.154, -6.105, 5.717], [7.92, -6.105, 5.688], [2.281, -3.724, 5.5], [2.281, -0.348, 5.5], [6.045, -7.808, 5.519], [6.045, -4.402, 5.519], [0.37, -2.035, 5.574], [4.061, -2.036, 5.59], [8.05, -9.556, 18.476], [7.124, -6.723, 18.089], [6.322, -12.334, 18.803], [10.731, -9.932, 18.046], [9.87, -7.029, 18.54], [9.058, -12.406, 18.563], [5.408, -9.875, 18.091], [12.49, -7.288, 17.956], [11.867, -12.627, 18.11], [7.214, -11.013, 20.853], [6.244, -8.379, 20.64], [5.321, -5.76, 20.75], [9.931, -11.089, 20.762], [8.979, -8.386, 20.755], [8.076, -5.67, 20.776], [12.617, -11.122, 20.719], [11.702, -8.43, 20.647], [10.792, -5.687, 20.75], [8.074, -9.751, 23.155], [7.168, -7.038, 23.155], [6.261, -12.464, 23.155], [10.793, -9.751, 23.155], [9.886, -7.038, 23.155], [8.98, -12.464, 23.155], [5.355, -9.751, 23.155], [12.605, -7.038, 23.155], [11.699, -12.464, 23.155], [7.168, -11.108, 25.486], [6.261, -8.394, 25.486], [5.355, -5.681, 25.486], [9.886, -11.108, 25.486], [8.98, -8.394, 25.486], [8.074, -5.681, 25.486], [12.605, -11.108, 25.486], [11.699, -8.394, 25.486], [10.793, -5.681, 25.486]]}, "structure_relaxed_by_DFT": {"cell_angstrom": [[0.0, -8.139, 0.0], [8.156, 0.0, 0.0], [0.0, 0.0, 30.985]], "elements": ["O", "O", "O", "O", "Hf", "Hf", "Hf", "Hf", "O", "O", "O", "O", "Sr", "Sr", "O", "O", "O", "O", "Sr", "Sr", "O", "O", "O", "O", "Hf", "Hf", "Hf", "Hf", "O", "O", "O", "O", "Sr", "Sr", "O", "O", "O", "O", "Sr", "Sr", "O", "O", "O", "O", "Hf", "Hf", "Hf", "Hf", "O", "O", "O", "O", "Sr", "Sr", "O", "O", "O", "O", "Sr", "Sr", "Ta", "Ta", "Ta", "Ta", "Ta", "Ta", "Ta", "Ta", "Ta", "Ta", "Ta", "Ta", "Ta", "Ta", "Ta", "Ta", "Ta", "Ta", "Ta", "Ta", "Ta", "Ta", "Ta", "Ta", "Ta", "Ta", "Ta", "Ta", "Ta", "Ta", "Ta", "Ta", "Ta", "Ta", "Ta", "Ta"], "positions_angstrom": [[2.442, -1.931, 15.998], [4.02, -4.48, 16.025], [4.192, -7.581, 15.927], [6.701, -6.227, 15.998], [2.001, 0.136, 15.587], [6.253, -8.221, 15.593], [6.2, -4.126, 15.88], [1.923, -4.1, 15.609], [5.682, -2.038, 15.862], [0.058, -0.277, 15.099], [-0.027, -3.809, 15.239], [1.843, -6.06, 15.018], [4.051, -6.08, 13.774], [-0.185, -6.082, 13.67], [2.368, -3.668, 13.661], [2.471, -0.329, 13.648], [5.806, -7.921, 13.662], [5.832, -4.316, 13.777], [0.244, -2.063, 13.452], [4.227, -2.074, 13.68], [6.355, -2.038, 12.009], [0.049, -4.305, 11.888], [0.053, -7.896, 11.884], [2.399, -6.094, 11.852], [6.159, -0.026, 11.596], [2.113, 0.006, 11.611], [2.102, -4.069, 11.601], [6.155, -4.05, 11.638], [1.794, -2.031, 11.358], [4.137, -0.243, 11.303], [4.133, -3.81, 11.373], [5.987, -6.101, 11.387], [8.139, -6.105, 9.743], [4.013, -6.105, 9.701], [6.409, -3.755, 9.592], [6.409, -0.316, 9.592], [1.866, -7.838, 9.585], [1.866, -4.372, 9.586], [4.247, -2.035, 9.549], [0.141, -2.035, 9.475], [2.399, -2.035, 7.832], [4.136, -4.447, 7.738], [4.136, -7.763, 7.739], [6.572, -6.105, 7.79], [2.1, -8.119, 7.498], [2.1, -4.092, 7.498], [6.171, -0.013, 7.513], [6.171, -4.058, 7.513], [5.749, -2.035, 7.35], [0.062, -0.373, 7.348], [0.062, -3.698, 7.348], [1.788, -6.105, 7.154], [4.154, -6.105, 5.717], [7.92, -6.105, 5.688], [2.281, -3.724, 5.5], [2.281, -0.348, 5.5], [6.045, -7.808, 5.519], [6.045, -4.402, 5.519], [0.37, -2.035, 5.574], [4.061, -2.036, 5.59], [8.067, -9.511, 18.456], [7.136, -6.665, 18.065], [6.281, -12.343, 18.78], [10.758, -9.93, 18.009], [9.893, -6.996, 18.495], [9.031, -12.39, 18.515], [5.394, -9.878, 18.096], [12.486, -7.299, 17.939], [11.846, -12.646, 18.036], [7.197, -11.008, 20.824], [6.253, -8.38, 20.618], [5.323, -5.78, 20.748], [9.904, -11.073, 20.723], [8.99, -8.355, 20.743], [8.072, -5.651, 20.76], [12.582, -11.114, 20.662], [11.714, -8.427, 20.606], [10.791, -5.677, 20.73], [8.077, -9.74, 23.083], [7.171, -7.027, 23.083], [6.265, -12.454, 23.083], [10.796, -9.74, 23.083], [9.89, -7.027, 23.083], [8.984, -12.454, 23.083], [5.358, -9.74, 23.083], [12.608, -7.027, 23.083], [11.702, -12.454, 23.083], [7.171, -11.097, 25.413], [6.265, -8.384, 25.413], [5.358, -5.671, 25.413], [9.89, -11.097, 25.413], [8.984, -8.384, 25.413], [8.077, -5.671, 25.413], [12.608, -11.097, 25.413], [11.702, -8.384, 25.413], [10.796, -5.671, 25.413]]}, "run_times": ["search of a film's placings with PET-MAD (96 atoms): 66 s on 16 vCPUs (AMD EPYC).", "r²SCAN+rVV10 relaxation of a slab, 5 runs (36 to 96 atoms): 94 to 464 s each on 16 vCPUs (AMD EPYC, Intel Xeon).", "r²SCAN+rVV10 levels of a slab (96 atoms): 77 s on 16 vCPUs (Intel Xeon)."]}